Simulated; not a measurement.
{"formula": "BiSiTe3", "space_group": "P-31m", "property": "doping limits", "method": {"name": "r²SCAN+rVV10 supercells of the charged native defects, at one k-point, corrected for their size, and set against HSE06's band edges", "program": "VASP 6.6.1, with our DFT code for the band edges and the permittivity, and pydefect 0.10.1 for the correction", "known_error": "Where two crystals' limits differed by 0.75 eV or more, the one with the lower value had reached the higher measured carrier density in 26 of 26 p-type pairs, mostly against three oxides, and 36 of 47 n-type ones, and in wide gaps the limits can be too hopeful by 0.7 eV or more."}, "notes": ["The limits are from vacancies of Bi, Si and Te; the vacancy of a whole Si₂Te₆ group; interstitial Bi, Si and Te; the antisites Bi on Si, Bi on Te, Si on Bi, Si on Te, Te on Bi and Te on Si. Net charges are in brackets, with any spin. The elements' usual charges are no guide here, so each is taken with its electrons paired at growing charges of both signs, up to one that is too great for it, and beyond 4 only as far as its ions' full charges lead. Unpaired electrons are tried where one of those states has a level for them. A listed state needn't be the defect's stable one anywhere in the gap, and at a high charge may include carriers that the host traps beside it. A defect that rebuilds its bonds in a way that wasn't calculated may cost less, which would make a limit too hopeful. No group was calculated as an interstitial. The supercell has 50 atoms, and its images lie 10.3 Å apart. There, at one mean-value k-point, away from Γ, VASP relaxed 205 defect structures with PBEsol, and then, with r²SCAN+rVV10, each defect's best at each charge that it held. A relaxation stops, often at its first step in the second functional, once it is predicted to gain under 4 meV more in the first or 8 meV in the second, and that gain is counted. One that runs out of steps may have up to 50 meV left. The size correction (after Kumagai and Oba) uses a static permittivity of 10 to 34 by axis.", "A limit is the Fermi level at which the first of these native defects costs nothing, and says nothing of whether a dopant dissolves or is shallow.", "The remaining notes are on the crystal's structure and ground state.", "The ground state's two gaps alone don't show whether spin–orbit coupling has inverted the bands.", "Without spin–orbit coupling, the gap in r²SCAN+rVV10 of a compound of Pb, Bi or Po can be far wider than the real one, as it is in PbTe and Bi₂Te₃.", "With spin–orbit coupling a gap in r²SCAN+rVV10 is usually too narrow, unless the bands are inverted, so it needn't be nearer the real one than the gap without."], "structure": {"cell": {"a": 7.294, "c": 7.306}, "sites": [["Bi", "2c", "1/3", "2/3", 0], ["Si", "2e", 0, 0, 0.1584], ["Te", "6k", 0.3265, 0, 0.2725]], "relaxed_in": "r²SCAN+rVV10", "starting_structure": "a calculated one, made by putting other elements into a structure from the Materials Project or the Crystallography Open Database and relaxing it with the learned potential PET-OMat"}, "values": {"host_band_gap_eV": 1.18, "p_type_limit_above_valence_band_eV": -0.33, "n_type_limit_below_conduction_band_eV": 0.21, "growth_for_these_limits": "the best for each doping"}, "ground_state": {"method": "r²SCAN+rVV10", "program": "our DFT code", "energy_above_hull_meV_per_atom": 0, "magnetic_order": "none"}, "notes_on_the_results": {"notes": ["Aligned by the mean electrostatic potential, HSE06's valence-band top lies 0.16 eV below r²SCAN+rVV10's, and its conduction-band bottom 0.08 eV above r²SCAN+rVV10's, whose gap is 0.94 eV with the supercell's settings. These values leave out spin–orbit coupling, which narrows the ground state's gap by 0.71 eV. The chemical potentials are bounded by the crystal's competing phases, calculated in our DFT code with r²SCAN+rVV10 at 0 K. Any lower form of its own formula is ignored.", "p-type limit: −0.33 eV, counted from the valence-band top into the gap, and so inside the band. Only with the Fermi level there would interstitial Bi (3+) and Te on Bi (+) cost nothing. This is in the growth that favours p-type doping most, with chemical potentials, counted from the elements at 0 K, of −0.72 eV for Bi, −0.10 eV for Si and −0.09 eV for Te, in equilibrium with solid Si₂Te₃ from our own calculations. The limit depends on how stable solid Si₂Te₃ really is, for which only a predicted structure was used.", "In that growth, with the Fermi level at the valence-band top, the formation energies, in the order in which the donors would pin it, are 0.99 eV for interstitial Bi (3+), 0.33 eV for Te on Bi (+), 1.97 eV for interstitial Te (4+), 1.89 eV for interstitial Te (3+, spin 1/2), 2.54 eV for interstitial Si (4+), 1.27 eV for interstitial Si (2+), 1.38 eV for the Si vacancy (2+), 0.73 eV for Si on Bi (+), 1.62 eV for the Te vacancy (2+), 1.67 eV for Te on Si (2+), 4.20 eV for interstitial Bi (5+), 2.58 eV for interstitial Si (3+, spin 1/2), 1.77 eV for interstitial Bi (2+, spin 1/2), 3.58 eV for Si on Te (4+), 3.58 eV for interstitial Bi (4+, spin 1/2), 1.81 eV for interstitial Te (2+), 4.97 eV for the Si₂Te₆ vacancy (5+, spin 1/2), 4.95 eV for the Si₂Te₆ vacancy (4+), 2.51 eV for Si on Te (2+), 1.60 eV for the Si vacancy (+, spin 1/2), 1.63 eV for Te on Si (+, spin 1/2), 1.71 eV for Bi on Si (+), 5.30 eV for the Si₂Te₆ vacancy (3+, spin 1/2), 1.95 eV for interstitial Te (+, spin 1/2), 2.02 eV for Bi on Te (+), 2.15 eV for the Te vacancy (+, spin 1/2), 2.40 eV for interstitial Si (+, spin 1/2), 2.74 eV for interstitial Bi (+, spin 1), 2.74 eV for Si on Te (+, spin 1/2), 5.49 eV for the Si₂Te₆ vacancy (2+) and 6.43 eV for the Si₂Te₆ vacancy (+, spin 1/2). Where a defect costs more at a greater charge, by these energies it never takes that charge with the Fermi level in the gap. For the Bi vacancy (+) there is only a rough estimate from PBEsol, by which it would pin the Fermi level later. Interstitial Bi (3+) has 6 Te at 3.09 to 3.14 Å.", "n-type limit: 0.21 eV, counted from the conduction-band bottom into the gap. With the Fermi level there, the Bi vacancy (3−) costs nothing. By HSE06's edges that is too near the edge to tell whether n-type doping is hindered. This is in the growth that favours n-type doping most, with chemical potentials, counted from the elements at 0 K, of −0.24 eV for Bi, 0.00 eV for Si and −0.29 eV for Te, in equilibrium with elemental Si and solid Bi₂Te₃ from the Materials Project.", "In that growth, with the Fermi level at the conduction-band bottom, the formation energies, in the order in which the acceptors would pin it, are −0.62 eV for the Bi vacancy (3−), −0.24 eV for the Si vacancy (3−, spin 1/2), −0.26 eV for the Si vacancy (4−), −0.24 eV for the Bi vacancy (5−), −0.08 eV for the Si vacancy (2−), 0.13 eV for Bi on Te (3−), 0.09 eV for Bi on Te (−), 0.51 eV for Si on Bi (3−), 0.75 eV for Si on Te (4−), 0.59 eV for Bi on Si (3−), 1.09 eV for Te on Bi (5−), 0.44 eV for the Bi vacancy (2−, spin 1/2), 0.77 eV for Te on Bi (3−), 1.71 eV for Te on Bi (6−, spin 1/2), 0.87 eV for the Te vacancy (3−, spin 1/2), 1.20 eV for the Te vacancy (4−), 0.65 eV for Si on Te (2−), 0.70 eV for the Te vacancy (2−), 1.66 eV for Te on Si (4−), 0.45 eV for Si on Bi (−), 1.03 eV for Te on Bi (2−, spin 1/2), 1.60 eV for Te on Si (3−, spin 1/2), 2.21 eV for interstitial Te (4−), 0.62 eV for Bi on Si (−), 2.22 eV for interstitial Te (3−, spin 1/2), 1.58 eV for interstitial Si (2−), 2.48 eV for interstitial Si (3−, spin 1/2), 3.49 eV for interstitial Si (4−), 1.85 eV for Te on Si (2−), 2.87 eV for interstitial Bi (3−), 4.84 eV for the Si₂Te₆ vacancy (5−, spin 1/2), 1.22 eV for the Te vacancy (−, spin 1/2), 1.29 eV for Te on Bi (−), 2.58 eV for interstitial Bi (2−, spin 1/2), 5.21 eV for the Si₂Te₆ vacancy (4−, spin 1), 2.77 eV for interstitial Te (2−), 5.26 eV for the Si₂Te₆ vacancy (3−, spin 1/2), 1.85 eV for Te on Si (−, spin 1/2), 2.02 eV for interstitial Si (−, spin 1/2), 2.31 eV for interstitial Bi (−), 5.36 eV for the Si₂Te₆ vacancy (2−), 2.87 eV for interstitial Te (−, spin 1/2) and 5.86 eV for the Si₂Te₆ vacancy (−, spin 1/2). Where a defect costs more at a greater charge, by these energies it never takes that charge with the Fermi level in the gap. For a lower form of interstitial Si (4−), a lower form of interstitial Te (2−), Te on Bi (7−) and Te on Si (6−) there is only a rough estimate from PBEsol, by which each would pin the Fermi level later. Around the Bi vacancy (3−), its 6 nearest Te (at first 3.16 Å away) move about 0.1 Å inwards.", "The Bi vacancy (3+), the Si vacancy (4+), the Si vacancy (3+), the Te vacancy (4+), the Te vacancy (3+), Bi on Si (3+), Bi on Si (2+), Bi on Te (3+), Bi on Te (2+), Si on Bi (3+), Si on Bi (2+), Si on Te (6+), Si on Te (3+), Si on Te (5+), Te on Bi (3+), Te on Bi (2+), Te on Si (4+), Te on Si (3+), the Bi vacancy (−) and the Si vacancy (−) are left out, since each doesn't hold that charge here, and takes electrons from the valence band or from distant atoms. The Bi vacancy (4−), Bi on Si (2−), Bi on Te (2−), Si on Bi (2−), Si on Te (3−) and Te on Bi (4−) are left out, since each doesn't hold that charge here, and gives electrons to the conduction band or to distant atoms. Whether a defect holds a charge was tested only in PBEsol or r²SCAN, so a state that is left out might be held with the Fermi level between r²SCAN's band edge and HSE06's. The p-type limit lies beyond r²SCAN's own band edge, so such a state could pin the Fermi level sooner. A hole or an electron in a wide orbital that is made of a band's own states is taken to move with that band's edge from r²SCAN to HSE06. The formation energies above include that change, which is 0.08 eV for the Si₂Te₆ vacancy (+, spin 1/2), 0.32 eV for interstitial Bi (5+), 0.16 eV for interstitial Bi (4+, spin 1/2), 0.08 eV for interstitial Si (+, spin 1/2), 0.32 eV for Bi on Te (+), 0.32 eV for Si on Te (4+), 0.16 eV for Si on Te (+, spin 1/2), 0.16 eV for the Bi vacancy (2−, spin 1/2), 0.15 eV for interstitial Bi (3−) and 0.08 eV for interstitial Te (−, spin 1/2)."]}, "run_times": {"this_property": ["Our DFT code, r²SCAN single point, 2 runs (10 atoms): 8 s (4×4×4 k-mesh) and 16 s (5×5×5 k-mesh) on 4 vCPUs (Intel Xeon).", "Our DFT code, r²SCAN single point with band energies, 3 runs (10 atoms, 4×4×4 k-mesh): from 8 s (bands at 10 k-points) to 12 s (bands at 34 k-points) on 4 vCPUs, summing to 29 s.", "Our DFT code, HSE06 single point with band energies (10 atoms, 4×4×4 k-mesh, bands at 2 k-points): 2.0 min on 16 vCPUs (Intel Xeon).", "Our DFT code, r²SCAN DFPT Γ-point phonons, permittivity and Born charges with their ground state (10 atoms, 81 k-points, 375-point k-mesh for the density and further k-points of its own for the field's response): 5.4 min on 4 vCPUs (AMD EPYC).", "pydefect, finite-size charge corrections, 284 runs: 2 to 4 s each on 4 vCPUs, summing to 13 min.", "Its runs, timed or not, include those on the perfect crystal, and any on an element, but not those behind its hull of competing phases."]}}